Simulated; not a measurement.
{"property": "how strain changes a hop's barrier", "host": "zinc-blende ZnS", "formula": "ZnS", "defect": "an interstitial O", "symbol": "O_i", "method": "Plane-wave PAW DFT, in a supercell of 256 sites with one k-point away from Γ, Gaussian smearing of 0.01 eV and no symmetry, at 0 K and without vibrations, dispersion or spin–orbit coupling. The starts are the lowest form and the highest saddle of the lowest path for long-range travel that a search with elastic bands had found in r²SCAN, without strain and with an older build. r²SCAN relaxed the atoms to 0.005 eV/Å without strain, and to 0.01 at each strain of the series. The saddle, to twice those forces, came from a minimum-mode search that tested its curvature and order once but not its ends, and was mostly followed by relaxations across that mode and our own Newton steps along it. HSE06 and PBEsol each moved the atoms again, without strain. Each method has its own lattice and elastic constants, and its cutoff's middle is 570 eV in r²SCAN, 510 eV in HSE06 and 510 eV in PBEsol. Each relaxed cell was searched for lower electronic states. A strained one starts from the unstrained structure and magnetic order, so another form may come lower under strain. Dipoles come from the stress less the perfect supercell's, averaged over the defect's own symmetry. Charged formation energies have Kumagai and Oba's correction, with r²SCAN's static permittivity and its slope in the strain. Their dipoles take the band edge's own slope, in place of the program's estimated offset. A barrier is a plain difference of energies.", "known_error": "This kind missed its check against measurements. The main methods missed five measured migration volumes, all small, by 93% of their mean size on average. Only one was in a host with a gap, germanium, where r²SCAN has the right sign but over twice the size. No saddle's anisotropy was checked. A migration volume can depend on the supercell's size, mostly in oxides and Ge. In r²SCAN a larger supercell changed 13 of 77 migration volumes by over 10% and 0.5 Å³, with a median of 19% among those. Ten of them were among the 32 in oxides, and two among the five in Ge.", "definitions": "Strain and stress are positive in tension. The conventional cell's a lies along x and its b in the plane of x and y, and tensors are listed as xx, yy, zz, yz, xz and xy. The elastic dipole is minus the formation energy's slope in the strain, with the atoms' chemical potentials fixed. The relaxation volume is that energy's slope in the pressure, where 1 Å³ is 6.24 meV/GPa. It's the crystal's change of volume at a fixed number of sites. An atom's listed neighbours are only its nearest, and may leave out bonds that are over about a tenth longer. A charged defect's values depend on where its electrons go, and have the Fermi level tied to the valence band's top unless they name the conduction band. Where a strain splits either edge, dipoles and slopes take its mean. The barrier is the saddle's energy over the lowest form's, which needn't lie beside it, and leaves out the defect's formation. The migration dipole is the saddle's less the mean over the lowest form's orientations, and a positive migration volume means that pressure raises the barrier. Under biaxial strain the crystal is a film on the named plane with a free face, and under uniaxial stress a bar along the named direction with free sides, both by linear elasticity. Slopes are for the printed orientation under each equivalent plane or direction. The series takes at each sign the one that lowers the energy most, as if the defect could turn, and does so for the form and the saddle separately, so it gives the easiest copy of this hop, which needn't be enough for long-range travel. The barrier's slopes hold only while a strain splits the lowest form's orientations by less than kT.", "notes": ["This charge needn't be the stable one at a given Fermi level.", "At a biaxial strain of +2% in r²SCAN, the saddle may have changed its form, as an atom moved 0.33 Å."], "host_crystal": {"space_group": "F-43m", "a_b_c_Å": {"r²SCAN": [5.39, 5.39, 5.39], "HSE06": [5.425, 5.425, 5.425], "PBEsol": [5.356, 5.356, 5.356]}, "volume_per_atom_Å3": {"r²SCAN": 19.58, "HSE06": 19.96, "PBEsol": 19.21}, "bulk_modulus_GPa": {"r²SCAN": 79, "HSE06": 75, "PBEsol": 79}, "elastic_constants_in_r²SCAN_GPa": {"C11": 107, "C12": 64, "C44": 50}, "band_gap_eV": {"r²SCAN": 2.71, "HSE06": 3.28, "PBEsol": 2.09}, "gap_under_pressure_meV_per_GPa": {"r²SCAN": 58.5, "HSE06": 63.2, "PBEsol": 54.6}}, "lowest_form": {"charge": -2, "net_spin_μB": 0, "structure_in_r²SCAN": {"point_group_within_0.04_Å": "-43m", "in_words": "One O lies between the sites, with 4 Zn at 1.98 Å. The host's other largest moves are Zn by 0.36 Å, Zn by 0.36 Å, Zn by 0.36 Å and Zn by 0.36 Å.", "nearest_atoms_Å": ["O 0.00 0.00 0.00", "Zn 1.14 1.14 1.14", "Zn 1.14 -1.14 -1.14", "Zn -1.14 1.14 -1.14", "Zn -1.14 -1.14 1.14"]}, "Bader_charges_and_volumes_in_r²SCAN": "O -1.28 e and 11.4 Å³; the perfect host's S -0.97 e and 26.1 Å³; the perfect host's Zn +0.97 e and 13.1 Å³", "elastic_dipole_eV": {"r²SCAN": [5.4, 5.4, 5.4, 0.0, 0.0, 0.0], "HSE06": [5.6, 5.6, 5.6, 0.0, 0.0, 0.0], "PBEsol": [4.7, 4.7, 4.7, 0.0, 0.0, 0.0]}, "relaxation_volume_Å3": {"r²SCAN": 10.9, "HSE06": 12.0, "PBEsol": 9.6}, "relaxation_volume_with_the_Fermi_level_at_the_conduction_band_Å3": {"r²SCAN": -7.8, "HSE06": -8.3, "PBEsol": -7.9}}, "saddle": {"charge": -2, "net_spin_μB": 0, "structure_in_r²SCAN": {"point_group_within_0.04_Å": "m", "in_words": "One O lies between the sites, with 3 Zn at 1.98 to 2.05 Å. One S has 1 Zn at 2.17 Å, 3 Zn at 2.35 to 2.41 Å and 1 O at 2.61 Å, and lies 0.76 Å from a site of S, which in the perfect crystal has 4 neighbours at a mean 2.33 Å. The host's other largest moves are Zn by 0.60 Å, Zn by 0.54 Å, Zn by 0.42 Å and Zn by 0.42 Å.", "nearest_atoms_Å": ["S -0.72 0.72 0.81", "O 0.72 -0.72 -0.81", "Zn -1.25 -0.91 -0.87", "Zn 0.91 1.25 -0.87", "Zn 0.92 -0.92 1.22", "Zn -1.97 1.97 2.08"]}, "Bader_charges_and_volumes_in_r²SCAN": "O -1.25 e and 12.1 Å³; S -1.01 e and 24.9 Å³", "elastic_dipole_eV": {"r²SCAN": [1.5, 1.5, 0.2, 5.1, -5.1, -3.6], "HSE06": [1.7, 1.7, 0.2, 5.0, -5.0, -3.3], "PBEsol": [0.8, 0.8, -0.5, 4.8, -4.8, -3.4]}, "relaxation_volume_Å3": {"r²SCAN": 2.2, "HSE06": 2.5, "PBEsol": 0.7}, "relaxation_volume_with_the_Fermi_level_at_the_conduction_band_Å3": {"r²SCAN": -16.6, "HSE06": -17.7, "PBEsol": -16.8}}, "hop": {"largest_moves_between_its_ends": "O by (2.7, 0.0, 2.7) Å", "barrier_eV": {"r²SCAN": 1.74, "HSE06": 1.8, "PBEsol": 1.53}, "migration_dipole_eV": {"r²SCAN": [-3.9, -3.9, -5.2, 5.1, -5.1, -3.6], "HSE06": [-3.9, -3.9, -5.4, 5.0, -5.0, -3.3], "PBEsol": [-3.9, -3.9, -5.2, 4.8, -4.8, -3.4]}, "migration_volume_Å3": {"r²SCAN": -8.8, "HSE06": -9.4, "PBEsol": -8.8}, "slopes_of_the_barrier": {"meV_per_%_of_biaxial_strain": {"(0 0 1)": {"r²SCAN": 16, "HSE06": 14, "PBEsol": 16}, "(0 1 0), (1 0 0)": {"r²SCAN": 44, "HSE06": 48, "PBEsol": 44}}, "meV_per_%_of_strain_under_uniaxial_stress": {"[1 1 0]": {"r²SCAN": 44, "HSE06": 40, "PBEsol": 41}, "[1 -1 0], [1 0 -1], [0 1 1]": {"r²SCAN": -27, "HSE06": -25, "PBEsol": -24}, "[0 1 -1], [1 0 1]": {"r²SCAN": 72, "HSE06": 73, "PBEsol": 69}}}, "classical_rates_with_an_assumed_prefactor_of_1e13_per_s": {"at_400_°C": {"log10_of_hops_per_s": {"r²SCAN": 0.0, "HSE06": -0.5, "PBEsol": 1.5}, "factor_at_1_GPa_of_pressure": {"r²SCAN": 2.6, "HSE06": 2.8, "PBEsol": 2.6}, "range_of_the_methods_in_decades": 2.1}}}, "agreement_of_the_methods": "Each of the defect's volumes and slopes has 3 methods. Of the 10 that aren't close to zero, they agree on every sign, and their range is a median 9% of the largest size.", "series_in_r²SCAN": {"hydrostatic_pressure": {"volume_change_%": [-1.5, 0.0, 1.5], "pressure_GPa": [1.22, 0.0, -1.14], "lowest_form": {"mean_distance_from_O_to_its_4_nearest_Zn_Å": [1.972, 1.975, 1.977]}, "saddle": {"mean_distance_from_O_to_its_3_nearest_Zn_Å": [2.004, 2.005, 2.006]}, "barrier_eV": [1.672, 1.739, 1.802]}, "biaxial_strain_on_(0 0 1)_unless_another_is_named": {"strain_%": [-2.0, -1.0, 0.0, 1.0, 2.0], "stress_GPa": [-2.03, -0.98, 0.0, 0.92, 1.78], "volume_change_per_unit_strain": 0.8, "lowest_form": {"mean_distance_from_O_to_its_4_nearest_Zn_Å": [1.972, 1.973, 1.975, 1.976, 1.976]}, "saddle": {"plane": ["(0 1 0)", "(0 1 0)", null, "(0 0 1)", "(0 0 1)"], "mean_distance_from_O_to_its_3_nearest_Zn_Å": [2.006, 2.0, 2.005, 2.013, 2.024]}, "barrier_eV": [1.628, 1.69, 1.739, 1.779, 1.809]}, "uniaxial_stress_along_[1 1 0]_unless_another_is_named": {"strain_%": [-1.0, 0.0, 1.0], "stress_GPa": [-0.99, 0.0, 0.96], "volume_change_per_unit_strain": 0.41, "lowest_form": {"mean_distance_from_O_to_its_4_nearest_Zn_Å": [1.974, 1.975, 1.975]}, "saddle": {"direction": ["[0 1 -1]", null, "[1 -1 0]"], "mean_distance_from_O_to_its_3_nearest_Zn_Å": [2.002, 2.005, 2.001]}, "barrier_eV": [1.665, 1.739, 1.711]}}, "run_times": ["r²SCAN relaxation and search for lower states of the perfect supercell, in the DFT code (256 atoms): 295 s on 32 vCPUs (AMD EPYC).", "r²SCAN relaxation and search for lower states, in the DFT code (257 atoms): 218 s on 32 vCPUs (Intel Xeon).", "r²SCAN relaxations and searches for lower states under strain of the perfect supercell, in the DFT code, 6 runs (256 atoms): 405 to 1,006 s each on 32 vCPUs (AMD EPYC, Intel Xeon).", "r²SCAN relaxations and searches for lower states under strain, in the DFT code (257 atoms): 6,002 s on 32 vCPUs (Intel Xeon).", "r²SCAN saddle search and search for lower states, in the DFT code (257 atoms): 1,367 s on 32 vCPUs (Intel Xeon).", "r²SCAN saddle searches and searches for lower states under strain, in the DFT code (257 atoms): 4,652 s on 32 vCPUs (AMD EPYC).", "HSE06 relaxation and search for lower states of the perfect supercell, in the DFT code (256 atoms): 72 s on one H200.", "HSE06 relaxation and search for lower states, in the DFT code (257 atoms): 2,121 s on 32 vCPUs (Intel Xeon).", "HSE06 saddle search and search for lower states, in the DFT code (257 atoms): 4,632 s on 32 vCPUs (Intel Xeon).", "PBEsol relaxation and search for lower states of the perfect supercell, in the DFT code (256 atoms): 207 s on 32 vCPUs (AMD EPYC).", "PBEsol relaxation and search for lower states, in the DFT code (257 atoms): 263 s on 32 vCPUs (Intel Xeon).", "PBEsol saddle search and search for lower states, in the DFT code (257 atoms): 306 s on 32 vCPUs (Intel Xeon)."]}